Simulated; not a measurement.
{"formula": "Pd2Al", "space_group": "Pnma", "property": "plasma frequency and Fermi velocity", "method": {"name": "r²SCAN", "program": "The DFT code and BoltzTraP2 26.3.1", "known_error": "In our tests on 28 metals, its plasma frequencies missed the measured ones by 13% in the median and were mostly too high, most of all in the magnets Fe and FeSn, at 1.7 and 2.6 times the measured."}, "notes": ["BoltzTraP2 interpolated the bands from 1350 irreducible k-points. The sums over the Fermi surface are at 300 K, without spin–orbit coupling. The plasma frequency is Drude's, unscreened. All electrons are taken to have one mean free path λ, which isn't calculated. Correlations that make electrons heavier are left out."], "caution": "The crystal's structure or ground state is in some doubt; see the notes after the results.", "values": {"plasma_frequency_eV": 5.04, "rms_fermi_velocity_1e5_m_per_s": 6.12, "resistivity_times_mean_free_path_1e-16_ohm_m2": 12.9, "lowest_plasma_frequency_eV": 3.89, "highest_plasma_frequency_eV": 5.84, "resistivity_times_mean_free_path_along_best_axis_1e-16_ohm_m2": 10.9, "resistivity_times_mean_free_path_along_worst_axis_1e-16_ohm_m2": 19.4}, "structure": {"cell": {"a": 5.422, "b": 4.067, "c": 7.801}, "sites": [["Pd", "4c", 0.0425, 0.25, 0.2114], ["Pd", "4c", 0.1647, 0.25, 0.5667], ["Al", "4c", 0.1949, 0.25, 0.895]], "relaxed_in": "r²SCAN", "starting_structure": "a calculated one from the Materials Project"}, "ground_state": {"method": "r²SCAN", "program": "dft", "energy_above_hull_meV_per_atom": 0, "magnetic_order": "none"}, "notes_on_the_results": {"notes": ["The plasma frequency is 5.84 eV along c, 5.18 along b and 3.89 along a, with a root mean square of 5.04.", "The resistivity times λ is 10.9 × 10⁻¹⁶ Ω m² along c, 11.2 along b and 19.4 along a, with a harmonic mean of 12.9.", "The remaining notes are on the crystal's structure and ground state.", "Learned potentials relaxed some other structures of this formula and put them higher, and DFT didn't calculate them, so one may still be lower."]}, "run_times": {"this_property": ["r²SCAN single point with band energies, 8 runs (12 atoms, 280 k-points): from 9 s (bands at 320 k-points) to 46 s (bands at 675 k-points) on 16 vCPUs, summing to 3.0 min.", "BoltzTraP2, band interpolation and Boltzmann transport, 4 runs (12 atoms, 6 bands): from 7 s (84 irreducible k-points) to 17 s (1,350 irreducible k-points) on 4 vCPUs (AMD EPYC), summing to 43 s.", "Together these used 51 vCPU-minutes."]}}